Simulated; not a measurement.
{"formula": "YNi2Sn", "space_group": "P6_3/mmc", "property": "orbital make-up of the electronic states", "method": {"name": "r²SCAN, with Löwdin's projections of the states", "program": "our DFT code", "known_error": "In our tests on 61 crystals, our DFT code and VASP agreed within 0.05 eV on a centre and 1 point on a share nine times in ten, but another choice of orbitals often changes a share by 10 to 60% of itself, and typically moves a centre by 0.1 eV, or by 0.3 for an early metal's d and 0.7 for a metal's p."}, "notes": ["Our DFT code projects the states on free atoms' orbitals, made orthogonal by Löwdin's method, and our own script averages over energy, so counts and shares are approximate.", "A shell's centre is the mean energy of the middle 80% of its filled states, over all its element's atoms, and its marks are the means around their 10% and 90% points. Its count includes its share of the bonds, so a formally empty shell has one too.", "Energies are from the Fermi level, and states are counted down to −12 eV, or −17 for Y 4d, Sn 5s and Sn 5p. A shell may have gaps between its marks, so its centre is a mean and needn't be a level. Weight in a distant band can pull a mark far out, and the centre too.", "Densities of states are of both spins, and are converged to about 5%, except beside narrow peaks and in dips. Those at the Fermi level are averaged over about 0.1 eV, so beside a steep edge they take in its tail.", "The rest of the states lies in shells that aren't named, such as most elements' outer s, or in no orbital, as between the atoms. Most metals' empty p shells aren't projected on, so their neighbours' counts and shares take in part of that weight.", "The d shell of Y is wide enough to take in part of the neighbours' states, so its weight in the filled states and at the Fermi level can be too high.", "These states are calculated without spin–orbit coupling, which would split Sn 5p."], "values": {"filled_shells": {"Y 4d": {"electrons_per_atom": 2.2, "centre_eV": -2.34, "lower_mark_eV": -6.2, "upper_mark_eV": -0.4}, "Ni 3d": {"electrons_per_atom": 8.9, "centre_eV": -1.69, "lower_mark_eV": -2.9, "upper_mark_eV": -0.9}, "Sn 5s": {"electrons_per_atom": 1.3, "centre_eV": -8.23, "lower_mark_eV": -9.3, "upper_mark_eV": -4.4}, "Sn 5p": {"electrons_per_atom": 3.1, "centre_eV": -3.18, "lower_mark_eV": -5.2, "upper_mark_eV": -0.6}}, "states_at_the_fermi_level_per_eV_per_atom": 0.55, "mean_states_per_eV_per_atom_in_ranges_from_the_fermi_level": {"−1.5 to 0 eV": 1.55, "−0.3 to 0 eV": 0.66, "0 to 0.3 eV": 0.44, "0 to 1.5 eV": 0.46}, "shares_at_the_fermi_level_percent": {"Ni 3d": 35, "Y 4d": 26, "Sn 5p": 21, "Sn 5s": 1, "the rest": 16}, "states_at_the_fermi_level_per_eV_per_atom_of_its_element": {"Y 4d": 0.58, "Ni 3d": 0.39, "Sn 5s": 0.018, "Sn 5p": 0.47}}, "structure": {"cell": {"a": 4.314, "c": 8.735}, "sites": [["Y", "2c", "1/3", "2/3", 0.25], ["Ni", "4f", "1/3", "2/3", 0.578], ["Sn", "2a", 0, 0, 0]], "relaxed_in": "r²SCAN", "starting_structure": "a calculated one from the Alexandria database"}, "ground_state": {"method": "r²SCAN", "program": "our DFT code", "energy_above_hull_meV_per_atom": 30, "magnetic_order": "none"}, "notes_on_the_results": {"notes": ["Within 1.5 eV of the Fermi level the density of states, per eV and atom and averaged over about 0.1 eV, is highest (3.47) at −1.30 eV. It stays above half of that from −2.33 to −1.07 eV, which reaches beyond those 1.5 eV. Within 1.5 eV of the Fermi level it is lowest (0.16) at the upper end of that range."]}, "run_times": {"this_property": ["Our DFT code, r²SCAN single point with density of states (8 atoms, 400 k-points, 2,592-point k-mesh for the density of states): 41 s on 4 vCPUs (AMD EPYC)."]}}